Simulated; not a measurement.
{"formula": "Ni3Ir", "space_group": "Imm2", "property": "magnetic ground state among collinear orders", "method": {"name": "r²SCAN", "program": "dft", "known_error": "On metals of V to Ni other than oxides and halides in our tests, it told rightly whether a magnet has a net moment or is an antiferromagnet in 82 of 96, made strong magnets' net moments 14% too large on average, and gave moments to 13 of 22 that have no magnetic order. Its competing phases and elements may have used any of our builds. Put on one zero, their energies agreed within 0.13 meV per atom in nine of ten, but about one magnetic run in fifty ended in another state."}, "notes": ["The moments are spins alone, and a site's is that within a sphere whose radius is about 0.4 of its atom's shortest bond.", "A label such as Ni1 counts that element's sites, in the structure's order.", "The values with spin–orbit coupling rest on a further run, with no atom moved and the spins started along c. All the others leave it out.", "Moments that are too large can reverse the polarisation's sign, as they do in iron.", "In our tests r²SCAN made most magnetic metals' net moments too large, a few by over half. A weak moment can be several times too large, and even a large one may not be real."], "caution": "Some of these results are doubtful; see the notes after them.", "structure": {"cell": {"a": 2.59, "b": 8.237, "c": 4.368}, "sites": [["Ni", "2a", 0, 0, 0], ["Ni", "4d", 0, 0.2517, 0.3409], ["Ir", "2b", 0, 0.5, 0.9973]], "relaxed_in": "r²SCAN", "starting_structure": "a calculated one from the Alexandria database"}, "values": {"magnetic_order": "ferromagnetic", "kind_of_order_is_decided_in_this_method": true, "net_moment_μB_per_formula_unit": 2.6, "magnetisation_T": 0.65, "site_moments_μB": {"Ni1": 0.67, "Ni2": 0.81, "Ir": 0.49}, "spin_polarisation_at_fermi_level_percent": -59, "with_spin_orbit": {"sizes_of_spin_moments_μB": {"Ni": {"from": 0.65, "to": 0.79}, "Ir": 0.46}, "net_spin_moment_μB_per_formula_unit": 2.54}, "without_it_on_the_same_k_points": {"sizes_of_spin_moments_μB": {"Ni": {"from": 0.67, "to": 0.81}, "Ir": 0.49}, "net_spin_moment_μB_per_formula_unit": 2.6}, "list_of_orders": [{"order": "parallel spins", "energy_meV_per_magnetic_atom": 0}, {"order": "spins opposed in half of the Ni1–Ni2 pairs at 2.52 Å and none of the Ni2–Ni2 pairs at 2.54 Å (0.6 μB on Ni and 0.1 μB on Ir)", "energy_meV_per_magnetic_atom": 41}, {"order": "spins opposed in none of the Ni1–Ni2 pairs at 2.52 Å, 2/3 of the Ir–Ni2 pairs at 2.54 Å and all of the Ni2–Ni2 pairs at 2.54 Å (0.3 to 0.6 μB on Ni and 0.2 μB on Ir)", "energy_meV_per_magnetic_atom": 48}]}, "ground_state": {"method": "r²SCAN", "program": "dft", "energy_above_hull_meV_per_atom": 48}, "notes_on_the_results": {"notes": ["By their coarse meshes of k-points, the list's energies can be several meV off.", "The polarisation is averaged over about 0.1 eV, and is negative since it favours the minority spin.", "Another structure of this formula, one from Alexandria in space group Pnma, lies 34 meV per atom below the crystal.", "This is the lowest state found from 13 collinear starts. The list's distances and energies, per Ni or Ir atom, are from rougher runs with fewer k-points, on the structure relaxed from parallel spins. With the two compared states relaxed and with the full k-points, the best other state lies 38 meV per Ni or Ir atom higher. The list leaves out further states, from +50 up."]}}